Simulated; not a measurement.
{"formula": "Co2Al5", "space_group": "P6_3/mmc", "property": "sound speeds, the Debye temperature, and rough estimates of the thermal conductivity", "method": {"name": "Christoffel's equation for sound, starting from the crystal as relaxed in r²SCAN", "program": "VASP 6.6.1", "run_in": "r²SCAN", "by_quantity": ["Debye temperature, longitudinal speed of sound, transverse speed of sound: r²SCAN, from the elastic constants"], "in_general": "The elastic constants, from strained cells in the ground state's own method, give the speeds and the Debye temperature. Cahill's model gives the conductivity of a glass, and Slack's formula a rough one for the crystal, with no scattering calculated and the anharmonicity guessed from Poisson's ratio. In our test on 51 measured crystals, with r²SCAN's elastic constants, Slack's was typically off by a factor of 2.6, either way. The ground state's own program gives the stresses. Our own scripts fit the elastic constants to them, and apply the published formulas."}, "values": {"longitudinal_sound_speed_of_a_polycrystal_in_km/s": 7.72, "shear_sound_speed_of_a_polycrystal_in_km/s": 4.63, "Debye_mean_of_the_sound_speeds_in_km/s": 5.11, "highest_sound_speed_in_any_direction_in_km/s": 8.02, "lowest_sound_speed_in_any_direction_in_km/s": 4.27, "acoustic_impedance_of_a_polycrystal_in_MRayl": 34.4, "Debye_temperature_from_the_elastic_constants_in_K": 640, "least_lattice_thermal_conductivity_at_300_K_by_Cahill's_model_in_W/(m_K)": 1.3, "lattice_thermal_conductivity_at_300_K_by_Slack's_formula_in_W/(m_K)": null}, "structure": {"cell": {"a": 7.602, "c": 7.514}, "sites": [["Co", "2c", "1/3", "2/3", 0.25], ["Co", "6h", 0.8732, 0.7464, 0.25], ["Al", "2a", 0, 0, 0], ["Al", "6h", 0.5318, 0.0636, 0.25], ["Al", "12k", 0.1939, 0.3878, 0.0608]], "relaxed_in": "r²SCAN", "starting_structure": "a measured one from the Crystallography Open Database"}, "notes_on_the_results": {"notes": ["Sound, from the elastic constants by VASP's r²SCAN: in a polycrystal 7.72 km/s lengthwise and 4.63 in shear, from a bulk modulus of 138 GPa, a shear modulus of 95.6 GPa and a density of 4.46 g/cm³. Its acoustic impedance is 34.4 MRayl.", "The three waves' speeds in km/s are 7.50, 4.89 and 4.27 along a; 8.02, 4.89 and 4.89 along c. Over all directions they range from 4.27 to 8.02.", "Debye temperature: 640 K, from a mean speed of 5.11 km/s, which is over the single crystal's directions and weights the slowest waves most.", "Cahill's model gives 1.30 W/(m K) at 300 K for the conductivity that its lattice would have as a glass, which is roughly the least that it could have.", "In r²SCAN it is a metal, whose electrons carry and scatter heat, so Slack's estimate is left out."]}, "run_times": {"this_calculation": ["The learned potential PET-OMat, finite-difference Hessian to precondition DFT's relaxation, 4 runs (28 atoms): 10 to 15 s each on 4 vCPUs (Intel Xeon), summing to 51 s.", "VASP, r²SCAN relaxation in a fixed cell for the elastic constants, 2 runs (28 atoms, 8×8×8 k-mesh, 2 steps): 30 to 44 min each on 16 vCPUs (AMD EPYC).", "VASP, r²SCAN relaxation in a fixed cell for the elastic constants, 2 runs (28 atoms, 8×8×8 k-mesh): 83 min (3 steps) and 2.7 h (6 steps) on 32 vCPUs.", "Together these used 149 vCPU-hours."]}}